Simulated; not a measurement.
{"formula": "RaH2SiP4O14", "space_group": "P-1", "property": "relaxed structure and formation energy", "method": {"name": "r²SCAN", "program": "dft", "known_error": "On oxides and halides in our tests, it missed measured formation enthalpies by 0.07 eV per atom and volumes by 1% on average."}, "notes": ["The values with spin–orbit coupling rest on a further run, with no atom moved. All the others leave it out.", "The hull is built from a list of measured and predicted phases of these elements, in the same method. Most of those were relaxed by a learned potential and then loosely by DFT, which in a few left the potential's cell as it was.", "A label such as P1 counts that element's sites, in the structure's order.", "Our list of phases has no other structure of this formula, so none was compared.", "Nearly all the compounds of Ra from which the hull is built are copies of like elements' compounds, so a missing competing phase is likelier than usual.", "Radium has no stable isotope, so this crystal is radioactive.", "The gap in r²SCAN is typically 20 to 30% too narrow, by our tests."], "structure": {"cell": {"a": 4.637, "b": 6.625, "c": 9.122, "alpha": 76.3, "beta": 85.4, "gamma": 75.49}, "sites": [["Ra", "1a", 0, 0, 0], ["H", "2i", 0.4642, 0.4495, 0.1741], ["Si", "1b", 0, 0, 0.5], ["P", "2i", 0.0902, 0.5684, 0.7349], ["P", "2i", 0.411, 0.1734, 0.6623], ["O", "2i", 0.0736, 0.2231, 0.3654], ["O", "2i", 0.122, 0.548, 0.1705], ["O", "2i", 0.1485, 0.0794, 0.6447], ["O", "2i", 0.2841, 0.4293, 0.6257], ["O", "2i", 0.3138, 0.6177, 0.8325], ["O", "2i", 0.3545, 0.8503, 0.462], ["O", "2i", 0.4918, 0.9007, 0.1775]], "relaxed_in": "r²SCAN", "before_relaxation": {"source": "a guess, made by putting other elements into another crystal's structure, with its cell estimated from like compounds, by learned potentials and a fit to DFT's volumes", "space_group": "P-1", "cell": {"a": 4.632, "b": 6.636, "c": 9.108, "alpha": 75.07, "beta": 85.61, "gamma": 75.48}, "sites": [["Ra", "1a", 0, 0, 0], ["H", "2i", 0.46, 0.4571, 0.1722], ["Si", "1b", 0, 0, 0.5], ["P", "2i", 0.0911, 0.5643, 0.7364], ["P", "2i", 0.413, 0.1734, 0.6597], ["O", "2i", 0.0777, 0.2227, 0.362], ["O", "2i", 0.1187, 0.5578, 0.1695], ["O", "2i", 0.1503, 0.0781, 0.6445], ["O", "2i", 0.2822, 0.43, 0.6246], ["O", "2i", 0.3171, 0.6098, 0.8348], ["O", "2i", 0.3548, 0.8466, 0.466], ["O", "2i", 0.483, 0.9065, 0.179]]}}, "values": {"formation_energy_eV_per_atom": -2.414, "energy_above_hull_meV_per_atom": 0, "cohesive_energy_eV_per_atom": 5.33, "band_gap_eV": 6.5, "gap_is_direct": true, "least_direct_gap_eV": 6.5, "density_g_per_cm3": 3.81, "volume_Å3_per_atom": 11.98, "magnetic_order": "none", "formation_energy_with_spin_orbit_eV_per_atom": -2.414, "band_gap_with_spin_orbit_eV": 6.51, "least_direct_gap_with_spin_orbit_eV": 6.51, "dimensions_of_bonding": 3, "is_polar": false, "nearest_neighbours_Å": {"H–O": 1.02, "P–O": 1.5, "Si–O": 1.75, "Ra–O": 2.75}, "neighbours": {"Ra": "10 O at 2.75 to 3.24 Å", "H": "1 O at 1.02 Å, facing 1 O at 1.56 Å (O–H···O 175°)", "Si": "6 O (2 at 1.75 and 4 at 1.77 Å) [SiO₆ octahedron]", "P1 and P2": "4 O at 1.50 to 1.61 Å", "O1 and O6": "1 P at 1.51 to 1.52 Å and 1 Si at 1.75 to 1.77 Å (P–O–Si 140 to 142°)", "O2": "1 P at 1.50 Å and 1 Ra at 2.96 Å", "O3": "1 P at 1.53 Å, 1 Si at 1.77 Å (P–O–Si 137°) and 1 Ra at 3.20 Å", "O4": "2 P at 1.59 and 1.61 Å (127° apart)", "O5": "1 H at 1.02 Å, 1 P at 1.56 Å and 1 Ra at 3.24 Å", "O7": "1 P at 1.50 Å and 2 Ra at 2.75 and 2.87 Å"}, "shortest_distances_of_other_pairs_Å": {"Ra–P": 3.59}, "lowest_mixture_of_other_formulas": [{"formula": "SiP2O7", "space_group": "P2_1/c", "share_of_atoms": 0.455, "formation_energy_eV_per_atom": -2.508, "structure_is_from": "the Materials Project"}, {"formula": "Ra(H2PO4)2", "space_group": "Pccn", "share_of_atoms": 0.341, "formation_energy_eV_per_atom": -2.074, "structure_is_by_analogy": true}, {"formula": "RaP2O6", "space_group": "P2_12_12_1", "share_of_atoms": 0.204, "formation_energy_eV_per_atom": -2.716, "structure_is_by_analogy": true}], "energy_above_that_mixture_meV_per_atom": -12}, "notes_on_the_results": {"notes": ["DFT reaches this structure both by itself and after a learned potential has taken the relaxation's first steps. No distortion of lower symmetry was looked for, except any that an order of spins or orbitals brings, so the crystal may be unstable against one.", "Through its 10 O, Ra shares edges with 2 Ra and 2 P, and corners with 2 Si and 6 P. Through its 6 O, Si shares corners with 2 Ra and 6 P. Through its 4 O, P1 shares corners with 2 Ra, 1 Si and 1 P (P–O–P 127°). Through its 4 O, P2 shares an edge with 1 Ra, and corners with 1 Ra, 2 Si and 1 P (P–O–P 127°).", "The formation energy is relative to bcc Ra, H₂ molecules, diamond Si, black P (measured enthalpies usually start from red P or else from white P, which lies higher) and O₂ molecules.", "The relaxed crystal is itself among the listed phases, one built by analogy with a form of BaH₂SiP₄O₁₄.", "No moments survive from a start with parallel spins.", "The band gap is direct, at Γ."]}, "run_times": {"relaxation_and_ground_state": ["The learned potential PET-MAD, first guess at the structure, which DFT may not use (22 atoms): 13 s on 4 vCPUs (Intel Xeon).", "r²SCAN single point, 3 runs (22 atoms): from 18 s (160 k-points) to 28 s (40 k-points, spin-polarised) on 16 vCPUs (Intel Xeon), summing to 74 s.", "r²SCAN single point (22 atoms, 24 k-points): 23 s on 4 vCPUs (Intel Xeon).", "r²SCAN relaxation, 2 runs (22 atoms): 25 s (24 k-points, 7 steps) and 62 s (40 k-points, 12 steps) on 16 vCPUs (Intel Xeon).", "r²SCAN single point with band energies (22 atoms, 40 k-points, bands at 152 k-points): 36 s on 16 vCPUs (Intel Xeon).", "r²SCAN single point with band energies (22 atoms, 40 k-points, bands at 7 k-points): 37 s on 4 vCPUs (Intel Xeon).", "r²SCAN+SOC single point with band energies (22 atoms, 24 k-points, bands at 13 k-points): 67 s on 16 vCPUs (Intel Xeon).", "Together these used 75 vCPU-minutes."]}}